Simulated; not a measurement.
{"formula": "LiCoPaO4", "space_group": "Imma", "property": "band gap", "method": {"name": "HSE06, without phonons or spin–orbit coupling, but for the values that name the coupling", "program": "dft", "known_error": "In our tests on 44 magnetic insulators of 3d metals, HSE06 missed the measured gap, mostly an edge of absorption, by 0.7 eV on average, and was usually too wide."}, "notes": ["Whether the gap is direct is judged in the zone of the magnetic cell, which is twice as large as the crystal's primitive cell and folds its bands.", "Excitations within a partly filled d shell can absorb light far below this gap.", "That is with the moments along c, and is only an estimate, since a magnet's band edges may be other states in the two methods.", "The remaining notes are on the crystal's structure and ground state.", "Few compounds of Pa have been made, so a missing competing phase is likelier than usual.", "r²SCAN+U can choose the wrong magnetic order, or give one to a crystal that really has none."], "structure": {"cell": {"a": 6.016, "b": 7.115, "c": 8.508}, "sites": [["Li", "4e", 0, 0.25, 0.6228], ["Co", "4c", 0.25, 0.25, 0.25], ["Pa", "4a", 0, 0, 0], ["O", "8h", 0, 0.0398, 0.2445], ["O", "8i", 0.2246, 0.25, 0.9945]], "relaxed_in": "r²SCAN+U (U = 2.3 eV on Co)", "starting_structure": "a calculated one from the Alexandria database"}, "values": {"band_gap_eV": 4.38, "gap_type": "direct", "least_direct_gap_eV": 4.38, "band_gap_with_spin_orbit_eV": 4.22, "sizes_of_the_largest_moments_within_atomic_spheres_μB": {"Co": 2.62}}, "ground_state": {"method": "r²SCAN+U", "program": "dft", "energy_above_hull_meV_per_atom": 115, "band_gap_eV": 3.06, "band_gap_with_spin_orbit_eV": 2.9, "magnetic_order": "antiferromagnetic"}, "notes_on_the_results": {"notes": ["The gap with spin–orbit coupling is HSE06's, less the 0.16 eV that the coupling takes from the gap in r²SCAN+U on this structure."]}, "run_times": {"this_property": ["HSE06 single point with band energies (28 atoms, 3×3×3 k-mesh, bands at 7 k-points, spin-polarised): 8.3 min on 16 vCPUs (Intel Xeon)."]}}